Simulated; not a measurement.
{"formula": "GaAs", "space_group": "F-43m", "property": "the optical frequencies, with the atoms that move in each", "method": {"name": "lattice dynamics at Γ, starting from the crystal as relaxed in rev-vdW-DF2", "program": "VASP 6.6.1", "run_in": "rev-vdW-DF2", "as_run": ["VASP calculated the vibrations at Γ from displacements in rev-vdW-DF2, for the relaxed crystal."], "in_general": "The harmonic frequencies at the zone centre of the primitive cell are calculated in the ground state's own method and magnetic order, for a metal or an insulator. They leave out the longitudinal shift, anharmonicity and the rest of the zone, so they can't show that a crystal is stable. Against 15 or more crystals' measurements, r²SCAN's and HSE06's highest frequency was typically 2 or 3% off, more if soft. Our DFT code gives the force constants, or VASP the forces on displaced atoms, from which our own scripts take them. The scripts impose the crystal's symmetry and the acoustic sum rule, and find the modes."}, "notes": ["VASP calculated the vibrations at Γ from displacements in rev-vdW-DF2, for the relaxed crystal."], "structure": {"cell": {"a": 5.713}, "sites": [["Ga", "4a", 0, 0, 0], ["As", "4c", 0.25, 0.25, 0.25]], "relaxed_in": "rev-vdW-DF2", "starting_structure": "a measured one from the Crystallography Open Database"}, "values": {"lowest_optical_vibration_at_Γ_in_cm⁻¹": 255, "highest_vibration_at_Γ_without_the_longitudinal_shift_in_cm⁻¹": 255}, "notes_on_the_results": {"notes": ["Optical vibrations at Γ in cm⁻¹: 255 (×3). Its kinetic energy is 52% Ga and 48% As. In a polar crystal these are the transverse frequencies.", "Each element's frequency in cm⁻¹, if one of its atoms moved in every primitive cell, all in step, with the other atoms held, as a root mean square over sites and directions: Ga 184 and As 177. The root mean square of all the frequencies at Γ, with the three acoustic ones as zero, is 181 cm⁻¹."]}, "run_times": {"this_calculation": ["VASP, rev-vdW-DF2 forces in one displaced cell for Γ phonons, 2 runs (2 atoms, 9×9×9 k-mesh): 2.2 min each on 16 vCPUs (Intel Xeon)."]}}